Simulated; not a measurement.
{"formula": "Hf2NbRu3", "space_group": "P4/mmm", "property": "electric field gradients and quadrupole couplings", "method": {"name": "r²SCAN", "program": "dft", "known_error": "In our tests on 74 crystals, 83 quadrupole couplings of various elements lay typically 10% from the measured ones, and within 25% four times in five, though small ones can be far off."}, "notes": ["The gradients are for atoms at rest. Vzz is the tensor's principal value of largest size. A coupling is the size of eQVzz/h, for the isotope's tabulated quadrupole moment Q (Stone, IAEA, INDC(NDS)-0833, 2021). A site's number counts its element's sites in the structure's order.", "Spin–orbit coupling is left out, which can move the gradients at and beside Hf. In our tests it moved some heavy elements' by next to nothing, and Bi's in Bi₂Se₃ by over half."], "caution": "Some of these results are doubtful; see the notes after them.", "values": {"sites": {"Hf": {"Vzz_1e21_V_per_m2": -0.43, "asymmetry": 0.0, "isotope": "177Hf", "quadrupole_coupling_size_MHz": 35.1, "highest_NQR_line_MHz": 7.53}, "Nb": {"Vzz_1e21_V_per_m2": 0.58, "asymmetry": 0.0, "Vzz_axis": "along c", "isotope": "93Nb", "quadrupole_coupling_size_MHz": 4.51, "highest_NQR_line_MHz": 0.752}, "Ru1": {"Vzz_1e21_V_per_m2": 2.57, "asymmetry": 0.0, "isotope": "101Ru", "quadrupole_coupling_size_MHz": 28.6, "highest_NQR_line_MHz": 8.57}, "Ru2": {"Vzz_1e21_V_per_m2": -1.01, "asymmetry": 0.0, "isotope": "101Ru", "quadrupole_coupling_size_MHz": 11.2, "highest_NQR_line_MHz": 3.37}}}, "structure": {"cell": {"a": 3.203, "c": 9.622}, "sites": [["Hf", "2g", 0, 0, 0.3316], ["Nb", "1a", 0, 0, 0], ["Ru", "1d", 0.5, 0.5, 0.5], ["Ru", "2h", 0.5, 0.5, 0.1633]], "relaxed_in": "r²SCAN", "starting_structure": "a calculated one from the Alexandria database"}, "ground_state": {"method": "r²SCAN", "program": "dft", "energy_above_hull_meV_per_atom": 34, "magnetic_order": "none"}, "notes_on_the_results": {"notes": ["By Löwdin's projections, Nb's d orbitals hold 4.10 electrons, and dxy + dx²−y² − (dxz + dyz)/2 − dz² is +0.03, with z along the axis of Vzz. These counts move charge from anions to cations, so they compare only between sites with like neighbours, and to about 0.03 electron. A positive imbalance makes Vzz more positive, but uneven p orbitals, which aren't counted, often outweigh it.", "At Hf, Ru1 and Ru2, a coarser mesh of k-points may change the gradient by up to a quarter, or by 0.04 × 10²¹ V/m² where it is small."]}, "run_times": {"this_property": ["r²SCAN single point with electric field gradients (6 atoms, 3,888 k-points): 16 s on 16 vCPUs (AMD EPYC).", "r²SCAN single point with electric field gradients (6 atoms, 1,960 k-points): 23 s on 4 vCPUs (AMD EPYC).", "r²SCAN single point (6 atoms, 864 k-points): 18 s on 4 vCPUs (AMD EPYC).", "Together these used 7.0 vCPU-minutes."]}}